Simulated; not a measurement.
{"formula": "Ba2InHfO6", "space_group": "Fm-3m", "property": "Bader charges", "method": {"name": "r²SCAN, with Bader's analysis of the density", "program": "our DFT code", "known_error": "In our tests on over 100 crystals, our DFT code's and VASP's mean charges of an element differed by 0.01 e in the median, and by about 0.3 e at most, in perchlorates, where our DFT code's match a calculation with all the electrons."}, "notes": ["A Bader charge is not an oxidation state: in a salt it's usually smaller, and in an alloy it also counts how the atoms share the space.", "Our own script averages the atoms' charges, and gives any maximum of the density on a bond between two like atoms of a non-metal or metalloid to those atoms.", "Electrons between the atoms, as in an electride, count as an atom's unless the density has a maximum there.", "The values leave out spin–orbit coupling.", "The remaining notes are on the crystal's structure and ground state.", "r²SCAN can give a metal moments that are too large, or that the real one lacks, and can choose the wrong order."], "caution": "The crystal's structure or ground state is in some doubt; see the notes after the results.", "structure": {"cell": {"a": 8.423}, "sites": [["Ba", "8c", 0.25, 0.25, 0.25], ["In", "4a", 0, 0, 0], ["Hf", "4b", 0.5, 0.5, 0.5], ["O", "24e", 0.2547, 0, 0]], "relaxed_in": "r²SCAN", "starting_structure": "a calculated one from the Alexandria database"}, "values": {"mean_charges_e": {"Ba": 1.59, "In": 1.98, "Hf": 2.65, "O": -1.3}, "mean_basin_volumes_Å3": {"Ba": 22.8, "In": 11.0, "Hf": 9.7, "O": 13.9}}, "ground_state": {"method": "r²SCAN", "program": "our DFT code", "energy_above_hull_meV_per_atom": 67, "magnetic_order": "ferromagnetic"}, "notes_on_the_results": {"notes": ["The remaining notes are on the crystal's structure and ground state.", "The crystal's carriers and moments are those of holes in its anions' p bands. A functional without exact exchange spreads such holes too far, and so can a hybrid on the same symmetric structure. A real crystal would probably trap them, on single anions or in bonds between two, and not be a magnetic metal."]}, "run_times": {"this_property": ["Our DFT code, r²SCAN single point with Bader charges (10 atoms, 9×9×9 k-mesh, spin-polarised): 61 s on 4 vCPUs (Intel Xeon)."]}}